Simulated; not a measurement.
{"formula": "Sn2Sb2Te5", "space_group": "P-3m1", "property": "Mössbauer parameters", "of": {"nucleus": "121Sb"}, "method": {"name": "r²SCAN+rVV10", "program": "dft", "known_error": "In our tests its isomer shifts missed 16 measured ones by 0.5 mm/s on average, and its quadrupole couplings missed 83 measured ones of various elements, three of them Sb's, by 10% in the median."}, "notes": ["The parameters are for atoms at rest. Velocities are for the γ ray of 37.13 keV. The coupling is eQVzz, for the ground level's tabulated quadrupole moment Q of −543 mb (Stone, IAEA, INDC(NDS)-0833, 2021).", "The isomer shift is against InSb, from the density at the nucleus by a straight line that is fitted to the measured shifts of 16 sites. In our tests that line put InSb itself at +0.47 mm/s, and not at zero. How well it ranks similar crystals hasn't been tested.", "Spin–orbit coupling is left out, which can move the gradients at and beside Sn, Sb and Te. In our tests it moved some heavy elements' by next to nothing, and Bi's in Bi₂Se₃ by over half.", "The remaining notes are on the crystal's structure and ground state.", "Without spin–orbit coupling, a narrow gap in r²SCAN+rVV10 of a compound of Sb, Te, Hg or Tl can be too wide as well as too narrow.", "With spin–orbit coupling a gap in r²SCAN+rVV10 is usually too narrow, so it needn't be nearer the real one than the gap without."], "values": {"sites": {"Sb": {"isomer_shift_mm_per_s": -6.14, "quadrupole_coupling_mm_per_s": 0.49, "Vzz_1e21_V_per_m2": -1.11, "asymmetry": 0, "Vzz_axis": "along c"}}}, "structure": {"cell": {"a": 4.369, "c": 17.587}, "sites": [["Sn", "2d", "1/3", "2/3", 0.1076], ["Sb", "2c", 0, 0, 0.3246], ["Te", "1a", 0, 0, 0], ["Te", "2d", "1/3", "2/3", 0.4179], ["Te", "2d", "1/3", "2/3", 0.7872]], "relaxed_in": "r²SCAN+rVV10", "starting_structure": "a calculated one, made by putting other elements into a structure from the Materials Project or the Crystallography Open Database and relaxing it with the learned potential PET-OMat"}, "ground_state": {"method": "r²SCAN+rVV10", "program": "dft", "energy_above_hull_meV_per_atom": 2, "magnetic_order": "none"}, "notes_on_the_results": {"notes": ["By Löwdin's projections, Sb's valence shell holds 1.93 s and 2.76 p electrons, of which the p orbital along the axis of Vzz holds 0.92 electrons, and the two across it 0.92 each on average. These counts move charge from anions to cations, so they compare only between sites with like neighbours, and to about 0.03 electron. In our tests an imbalance of under 0.2 electron followed the gradient poorly. In a few test crystals an s electron was worth about −19 mm/s of shift, and a p electron +1."]}, "run_times": {"this_property": ["r²SCAN+rVV10 single point with electric field gradients (9 atoms, 225 k-points): 19 s on 4 vCPUs (AMD EPYC).", "r²SCAN+rVV10 single point (9 atoms, 225 k-points): 28 s on 4 vCPUs (AMD EPYC).", "Together these used 3.1 vCPU-minutes."]}}